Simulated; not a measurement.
{"formula": "CoSe", "space_group": "P-3m1", "property": "one free layer's structure and bands, and the energy to peel it off the crystal", "method": {"name": "r²SCAN+rVV10, with HSE06 for the gap that is marked so", "program": "dft", "known_error": "Layers with moments or a Hubbard U are all but untested against measurement, and in our tests of r²SCAN+rVV10 on others its exfoliation energies lay within the wide scatter of measurements for three crystals and 35% under the one measurement for a fourth, the gaps of 11 monolayers were on average a fifth narrower than tunnelling spectra give on a substrate (which itself narrows them), and the ionisation energies of three dichalcogenides were within 0.15 eV of the usual values on a substrate, so that with the narrow gaps their affinities came out 0.4 to 0.6 eV too large, while wide-gap BN's ionisation energy was 1.5 eV too small. Those tests were all without HSE06."}, "notes": ["The gap is called direct or indirect in the zone of the layer's magnetic cell.", "The layer's values leave out spin–orbit coupling.", "The free layer keeps the order of spins that it has within the crystal, and no other was tried.", "The crystal's spins or orbitals distort it. The bulk structure given here averages that out, but the layer keeps it, and its strain and contacts are counted from the distorted crystal.", "The shortest contact between the crystal's layers is Se–Se.", "The layer was relaxed with about 14 Å of vacuum between its images, keeping its symmetry, and wasn't tested for distortions or unstable vibrations. Its cell is converged to about 0.3% by its stress, with any steps made between relaxations in fixed cells.", "The space group and the ground state are the bulk crystal's, as are the sizes of the errors in the later notes, though their warnings about the method hold for the layer too.", "The remaining notes are on the crystal's structure and ground state.", "r²SCAN's large moments can open a gap in a chalcogenide or pnictide of Fe, Co or Ni that is really a metal, as FeSe is, though a real gap may also be over twice as wide.", "r²SCAN+rVV10 can choose the wrong magnetic order, or give one to a crystal that really has none.", "r²SCAN puts the magnetic metals Cr, Fe and Co too low in energy beside many of their compounds, so this crystal's energy above the hull may be too high."], "caution": "Some of these results are doubtful; see the notes after them.", "values": {"exfoliation_energy_meV_per_Å2": 18.4, "exfoliation_energy_meV_per_atom": 59, "exfoliation_energy_from_a_better_stacking_meV_per_Å2": 20.3, "layer_band_gap_eV": 0.54, "layer_gap_is_direct": true, "layer_valence_top_at": "Γ", "layer_conduction_bottom_at": "Γ", "layer_band_gap_hse06_eV": 2.03, "layer_ionisation_energy_eV": 5.21, "layer_electron_affinity_eV": 4.67, "layer_magnetic_order": "antiferromagnetic", "layer_thickness_between_outermost_nuclei_Å": 3.23, "layer_strain_when_freed_percent": 0.0, "layer_spacing_in_the_crystal_Å": 6.42, "shortest_contact_between_layers_Å": 3.84}, "structure": {"free_layer": {"layer_group_in_its_standard_setting": "p2/b11", "cell": {"a": 6.675, "b": 7.733, "gamma": 90.0}, "columns": ["element", "x", "y", "height_Å", "moment_within_its_sphere_μB"], "atoms": [["Co", 0.4199, 0.3802, -0.799, -2.02], ["Co", 0.4199, 0.8802, -0.799, 2.02], ["Co", 0.9199, 0.1198, -0.799, -2.02], ["Co", 0.9199, 0.6198, -0.799, 2.02], ["Co", 0.0801, 0.3802, 0.799, 2.02], ["Co", 0.0801, 0.8802, 0.799, -2.02], ["Co", 0.5801, 0.1198, 0.799, 2.02], ["Co", 0.5801, 0.6198, 0.799, -2.02], ["Se", 0.0869, 0.3659, -1.617, 0.0], ["Se", 0.0869, 0.8659, -1.617, 0.0], ["Se", 0.5869, 0.1341, -1.617, 0.0], ["Se", 0.5869, 0.6341, -1.617, 0.0], ["Se", 0.4131, 0.3659, 1.617, 0.0], ["Se", 0.4131, 0.8659, 1.617, 0.0], ["Se", 0.9131, 0.1341, 1.617, 0.0], ["Se", 0.9131, 0.6341, 1.617, 0.0]], "relaxed_in": "r²SCAN+rVV10"}, "bulk_crystal": {"cell": {"a": 3.86, "c": 6.422}, "sites": [["Co", "2d", "1/3", "2/3", 0.1248], ["Se", "2d", "1/3", "2/3", 0.7489]], "relaxed_in": "r²SCAN+rVV10", "starting_structure": "a calculated one from the Alexandria database"}}, "ground_state": {"method": "r²SCAN+rVV10", "program": "dft", "energy_above_hull_meV_per_atom": 100, "magnetic_order": "antiferromagnetic", "kind_of_order_is_decided_in_this_method": false}, "notes_on_the_results": {"notes": ["By an estimate from runs of rigid layers, the crystal would gain 1.9 meV/Å² by sliding its layers to another stacking.", "Where the edges lie is less sure than the gap, since other valleys may come close.", "In HSE06, by the DFT code, at the same positions and without spin–orbit coupling, the layer's gap is 2.03 eV. The crystal's gap in HSE06 is 1.99 eV.", "The cell given is the layer's magnetic one, with 2 times the area of its chemical cell.", "The remaining notes are on the crystal's structure and ground state.", "Another structure of this formula, one built by analogy with a form of MnSe, in space group F-43m, lies 67 meV per atom below the crystal.", "Another structure of this formula, one from the Materials Project in space group P6_3/mmc, lies 33 meV per atom below the crystal.", "The magnetic order is undecided, since the states that were compared may fill their orbitals differently.", "In its magnetic order, a distortion strains the crystal by up to 0.3% and shifts atoms by up to 0.07 Å, which is averaged out in the structure that is given."]}, "run_times": {"this_property": ["r²SCAN+rVV10 single point, 11 runs (16 atoms, spin-polarised): from 15 s to 56 s (both of those: 120 k-points) on 16 vCPUs, summing to 6.0 min.", "r²SCAN+rVV10 relaxation in a fixed cell, 3 runs (16 atoms, 20 k-points, spin-polarised, cell with vacuum): from 9 s to 27 s (both of those: 3 steps) on 16 vCPUs, summing to 58 s.", "r²SCAN+rVV10 single point with band energies, 2 runs (16 atoms, 20 k-points, spin-polarised, cell with vacuum): 49 s (bands at 14 k-points) and 79 s (bands at 81 k-points) on 16 vCPUs (Intel Xeon).", "HSE06 single point with band energies (16 atoms, 8 k-points, bands at 3 k-points, spin-polarised, cell with vacuum): 85 s on 32 vCPUs (Intel Xeon).", "HSE06 single point with band energies (16 atoms, 24 k-points, bands at 3 k-points, spin-polarised): 1.8 min on 16 vCPUs (Intel Xeon).", "Together these used 3.7 vCPU-hours."]}}